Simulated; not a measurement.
{"material": "amorphous SiO₂/largely crystalline HfO₂ with an oxide layer of 50% Ce and 50% Te", "family": "dipole layers between amorphous silica and largely crystalline hafnia", "design": {"dopant": "Ce", "codopant": "Te", "share": 50}, "added_cations_1e14_per_cm2": {"Ce": 3.63, "Te": 3.63}, "method": "Learned potentials made this structure. NEP89 quenched the two films, and PET-MAD relaxed them, and then, with every mass set to 25 u, melted the middle of the stack at 5000 K, held it at 3200 K for 4.5 ps, cooled it to 1400 K in 9 ps and then to 100 K, and relaxed it. r²SCAN at 500 eV (PAW, Γ point, dipole correction) then relaxed it for up to 12 steps, towards 0.12 eV/Å. Atoms tagged 0 stayed where the potentials put them, and those tagged 2 moved as one body. The undoped stacks' and crystalline oxides' values were calculated beforehand in the DFT code, with the same PAW files. A threshold shift is the vacuum step of a blank, which is the same stack with a layer of HfO₂, less this stack's.", "check_against_measurements": "This method missed its check: for six elements, differences between mean shifts were 0.32 V off, where 0.25 was allowed and predicting no change gives 0.44. That supports a large change's direction, and not its size. The other quantities are unchecked. No measured shift was compared for Ce. No measured shift was compared for Te.", "limits": "There is no silicon channel, gate metal or fixed charge, and the layer was put at the interface by hand. The potentials have no explicit long-range electrostatics. PET-MAD's energies favour large dipoles more than r²SCAN's do, so it probably exaggerates differences between layers. The slab's free faces can set its gap. The melt's height is fixed by an assumed volume for each oxide, which the added thickness mostly repeats.", "note": "This is one small glass. Its step scatters from glass to glass by 0.6 to 1.2 V, depending on the layer, so only the mean of many is a prediction. A state's shares are as the DFT code divides it among the atoms, and another division would give other shares.", "zero_of_the_shifts": "The blank only adds HfO₂ to HfO₂, which should shift nothing, yet its vacuum step lies 0.26 ± 0.05 V from that of the stack with no layer, for an unknown cause. So the zero of these shifts is unsure by about that much, and those from the blank were mostly more negative than the measured ones.", "threshold_shift_of_all_cells_V": {"mean": -0.607, "standard_error": 0.07, "cells": 121, "mean_from_the_stack_with_no_layer": -0.352}, "r2SCAN": {"vacuum_step_hafnia_less_silica_eV": -0.303, "slab_gap_eV": 0.909, "highest_filled_state_shares": {"O": 0.94, "Si": 0.0, "Hf": 0.05, "Te": 0.0, "Ce": 0.0}, "lowest_empty_state_shares": {"O": 0.03, "Si": 0.0, "Hf": 0.0, "Te": 0.0, "Ce": 0.97}, "threshold_shift_V": -1.519, "largest_force_left_eV_per_angstrom": 0.575, "dopants": {"Ce": {"effective_coordination_number": 4.49, "oxygen_bond_angstrom": 2.22, "share_of_its_oxygens_on_Si": 0.4, "share_of_its_oxygens_on_Hf": 0.65}, "Te": {"effective_coordination_number": 3.44, "oxygen_bond_angstrom": 1.943, "share_of_its_oxygens_on_Si": 0.46, "share_of_its_oxygens_on_Hf": 0.31}}, "Si_O_Si_bridges": 39, "oxygens_on_one_Si": 18, "O_O_bonds": 0}, "structure_from_the_learned_potentials": {"cell_angstrom": [10.5, 10.5, 30.0], "elements": "O O Si O O O O O O Si Si Si Si O O Si O Si O O O Si Si O O Si O O Si O O O O Si O Si Si O O Si O O O O O O O O Si O O O Si O O O O Si Si Si Si O Si Si O O O O O Si O O Hf O O Hf O Hf Hf O O O Hf Hf O O Hf O Hf O Hf O O O Hf O Hf O O O O O Hf O O O O O O O O O O O O O O O O Hf O O Hf Hf O O O Hf O O Hf Hf O O O Hf O O Hf Hf O Hf Hf Hf O Te O O O Ce O Te O Ce O O Ce O O Ce O O O Te O Te O O", "tags": "110010010100100011101110111010101001111001101001011001010110000100111010212121212121211122222212111112212222111211112111111211222211222212212122111111111111111111111111", "positions_angstrom": [[0.796, 8.879, 15.727], [4.427, 8.156, 10.047], [0.344, 5.976, 6.342], [9.718, 9.804, 5.53], [6.499, 3.745, 10.595], [4.152, 6.838, 8.029], [7.251, 0.693, 5.415], [9.111, 4.6, 11.205], [0.529, 8.757, 7.649], [8.636, 0.442, 10.391], [0.458, 9.596, 9.021], [3.5, 6.407, 6.602], [4.101, 6.756, 10.841], [6.832, 5.11, 6.892], [0.654, 3.058, 8.073], [5.507, 4.121, 6.76], [7.144, 0.082, 9.819], [9.567, 7.209, 13.099], [8.025, 5.869, 9.248], [6.113, 8.684, 8.034], [1.451, 2.389, 10.576], [5.018, 3.836, 9.866], [9.029, 6.057, 10.533], [4.323, 5.068, 6.145], [8.324, 0.708, 11.965], [4.531, 9.975, 17.393], [6.128, 3.415, 15.773], [5.189, 3.599, 8.268], [0.413, 2.075, 9.378], [5.562, 2.706, 5.888], [8.569, 7.039, 11.8], [8.28, 10.356, 7.618], [9.346, 7.614, 17.217], [6.818, 10.139, 8.301], [4.544, 0.043, 5.498], [2.864, 2.256, 11.43], [3.045, 0.202, 13.534], [7.295, 0.211, 14.402], [1.442, 8.828, 10.075], [5.759, 1.071, 6.052], [3.595, 9.379, 7.649], [4.998, 6.881, 12.152], [5.978, 7.56, 14.441], [9.48, 6.137, 7.272], [9.006, 8.242, 14.217], [8.721, 3.647, 7.622], [3.735, 7.748, 5.64], [5.862, 10.076, 12.515], [0.486, 8.895, 6.015], [9.377, 1.857, 9.952], [0.015, 6.61, 10.131], [1.92, 6.02, 6.82], [4.563, 8.34, 8.453], [2.969, 6.553, 17.049], [1.916, 9.595, 5.57], [4.436, 5.31, 10.179], [0.292, 7.362, 5.446], [6.969, 0.678, 12.887], [5.472, 6.296, 13.569], [8.717, 0.44, 6.146], [3.476, 9.358, 6.02], [0.119, 4.393, 5.863], [10.071, 3.192, 6.857], [1.12, 7.493, 10.955], [9.642, 1.796, 6.145], [0.574, 0.648, 8.645], [1.689, 0.617, 14.316], [4.051, 2.649, 10.383], [6.269, 2.199, 12.877], [8.234, 5.179, 7.759], [9.585, 9.674, 9.981], [5.866, 0.78, 7.648], [6.61, 5.812, 23.059], [1.415, 0.425, 18.965], [4.861, 6.925, 22.768], [4.709, 4.589, 20.348], [6.609, 4.439, 24.531], [3.17, 1.745, 19.513], [1.363, 3.148, 24.159], [3.031, 3.192, 20.864], [3.112, 4.439, 24.53], [0.083, 4.149, 16.443], [8.362, 8.398, 24.154], [10.028, 1.451, 19.031], [1.364, 9.653, 22.572], [2.966, 0.713, 11.982], [8.352, 9.479, 20.542], [10.26, 3.054, 20.292], [3.11, 5.812, 23.056], [3.111, 9.689, 24.531], [10.111, 0.565, 23.055], [10.111, 4.441, 24.531], [3.111, 1.998, 24.585], [6.611, 7.248, 24.584], [2.971, 6.827, 19.147], [1.363, 4.403, 22.575], [1.359, 4.234, 20.424], [9.974, 8.273, 20.416], [10.129, 0.336, 20.863], [3.004, 0.397, 20.941], [3.287, 9.279, 16.647], [8.359, 4.403, 22.576], [8.362, 3.148, 24.158], [10.169, 5.586, 20.929], [10.111, 2.0, 24.583], [3.11, 7.248, 24.581], [4.861, 1.676, 22.768], [10.111, 7.251, 24.582], [4.901, 6.767, 19.728], [9.685, 5.797, 13.905], [7.058, 8.027, 20.589], [8.36, 9.653, 22.571], [8.678, 5.396, 18.803], [7.955, 2.456, 19.866], [5.84, 9.972, 16.478], [10.439, 1.105, 16.992], [8.361, 6.927, 22.767], [2.917, 5.681, 20.932], [6.617, 5.046, 20.891], [2.164, 4.523, 17.144], [3.094, 8.336, 20.614], [1.584, 5.587, 15.118], [10.077, 6.825, 19.017], [6.611, 0.562, 23.058], [5.004, 9.53, 18.872], [1.168, 5.532, 18.796], [10.11, 9.691, 24.524], [1.362, 8.398, 24.155], [4.861, 9.65, 22.574], [1.363, 1.68, 22.768], [8.466, 4.327, 20.431], [1.39, 9.447, 20.393], [4.862, 4.401, 22.573], [6.612, 1.998, 24.584], [6.612, 9.689, 24.53], [4.862, 8.396, 24.157], [1.344, 8.07, 18.838], [8.361, 1.679, 22.767], [3.111, 0.562, 23.059], [5.602, 9.558, 14.458], [1.361, 6.928, 22.766], [5.172, 8.623, 20.628], [10.11, 5.813, 23.059], [4.862, 3.147, 24.157], [3.479, 9.12, 13.77], [0.195, 4.266, 14.548], [6.49, 4.987, 13.231], [8.515, 0.025, 18.791], [6.583, 0.154, 20.843], [6.617, 1.306, 18.812], [3.996, 1.013, 17.705], [7.56, 3.683, 12.195], [2.512, 6.722, 11.169], [2.636, 7.49, 15.238], [1.712, 2.92, 18.534], [8.11, 2.399, 17.34], [1.83, 0.819, 16.454], [8.766, 3.458, 14.676], [3.647, 4.743, 18.59], [4.459, 3.241, 14.404], [2.836, 3.097, 15.902], [4.266, 0.889, 14.423], [4.251, 5.602, 14.378], [9.442, 9.017, 15.963], [5.13, 2.653, 19.584], [7.881, 3.946, 16.333], [3.039, 3.211, 12.727], [0.511, 7.703, 12.478]]}, "structure_after_r2SCAN": {"cell_angstrom": [10.5, 10.5, 30.0], "elements": "O O Si O O O O O O Si Si Si Si O O Si O Si O O O Si Si O O Si O O Si O O O O Si O Si Si O O Si O O O O O O O O Si O O O Si O O O O Si Si Si Si O Si Si O O O O O Si O O Hf O O Hf O Hf Hf O O O Hf Hf O O Hf O Hf O Hf O O O Hf O Hf O O O O O Hf O O O O O O O O O O O O O O O O Hf O O Hf Hf O O O Hf O O Hf Hf O O O Hf O O Hf Hf O Hf Hf Hf O Te O O O Ce O Te O Ce O O Ce O O Ce O O O Te O Te O O", "tags": "110010010100100011101110111010101001111001101001011001010110000100111010212121212121211122222212111112212222111211112111111211222211222212212122111111111111111111111111", "positions_angstrom": [[0.579, 8.741, 15.463], [4.392, 8.126, 10.048], [0.344, 5.976, 6.342], [9.718, 9.804, 5.53], [6.332, 3.854, 10.633], [4.152, 6.838, 8.029], [7.251, 0.693, 5.415], [9.049, 4.614, 11.297], [0.529, 8.757, 7.649], [8.621, 0.397, 10.414], [0.458, 9.596, 9.021], [3.5, 6.407, 6.602], [4.035, 6.719, 10.816], [6.832, 5.11, 6.892], [0.654, 3.058, 8.073], [5.507, 4.121, 6.76], [7.134, 0.072, 9.818], [9.4, 7.237, 12.982], [8.002, 5.817, 9.24], [6.113, 8.684, 8.034], [1.375, 2.405, 10.571], [4.91, 3.861, 9.828], [8.987, 6.019, 10.52], [4.323, 5.068, 6.145], [8.288, 0.582, 11.994], [4.243, 9.67, 17.019], [6.081, 3.039, 15.915], [5.189, 3.599, 8.268], [0.365, 2.07, 9.369], [5.562, 2.706, 5.888], [8.467, 7.094, 11.653], [8.28, 10.356, 7.618], [9.03, 7.469, 16.817], [6.818, 10.139, 8.301], [4.544, 0.043, 5.498], [2.83, 2.175, 11.296], [2.95, -0.044, 13.114], [7.092, 0.071, 14.393], [1.417, 8.789, 10.068], [5.759, 1.071, 6.052], [3.595, 9.379, 7.649], [4.997, 6.65, 12.082], [5.84, 7.386, 14.372], [9.48, 6.137, 7.272], [8.78, 8.311, 13.993], [8.721, 3.647, 7.622], [3.735, 7.748, 5.64], [5.826, 9.898, 12.421], [0.486, 8.895, 6.015], [9.337, 1.823, 9.957], [-0.004, 6.535, 10.12], [1.92, 6.02, 6.82], [4.563, 8.34, 8.453], [2.534, 6.446, 16.592], [1.916, 9.595, 5.57], [4.213, 5.29, 10.07], [0.292, 7.362, 5.446], [6.892, 0.516, 12.86], [5.449, 6.074, 13.514], [8.717, 0.44, 6.146], [3.476, 9.358, 6.02], [0.119, 4.393, 5.863], [10.071, 3.192, 6.857], [1.066, 7.46, 10.942], [9.642, 1.796, 6.145], [0.574, 0.648, 8.645], [1.515, 0.285, 13.778], [3.969, 2.633, 10.252], [6.181, 2.047, 12.829], [8.234, 5.179, 7.759], [9.582, 9.655, 9.971], [5.866, 0.78, 7.648], [6.188, 5.598, 22.576], [1.083, 0.188, 18.425], [4.439, 6.712, 22.285], [4.308, 4.368, 19.9], [6.186, 4.225, 24.048], [2.765, 1.53, 19.06], [0.94, 2.935, 23.676], [2.592, 2.96, 20.4], [2.69, 4.226, 24.047], [-0.175, 4.088, 15.972], [7.939, 8.185, 23.672], [9.792, 1.309, 18.454], [0.942, 9.44, 22.089], [3.002, 0.585, 11.615], [7.928, 9.39, 20.023], [9.759, 2.872, 19.764], [2.688, 5.598, 22.573], [2.688, 9.475, 24.048], [9.689, 0.352, 22.572], [9.689, 4.228, 24.049], [2.689, 1.785, 24.102], [6.189, 7.034, 24.101], [2.599, 6.659, 18.744], [0.94, 4.189, 22.092], [0.916, 4.008, 19.968], [9.546, 8.127, 19.928], [9.772, 0.174, 20.358], [2.6, 0.173, 20.465], [3.298, 9.046, 15.852], [7.937, 4.19, 22.093], [7.939, 2.934, 23.675], [9.757, 5.404, 20.446], [9.689, 1.786, 24.1], [2.688, 7.034, 24.098], [4.439, 1.463, 22.285], [9.689, 7.037, 24.1], [4.5, 6.468, 19.374], [9.519, 5.857, 13.844], [6.697, 7.866, 20.014], [7.937, 9.439, 22.088], [8.294, 5.205, 18.295], [7.215, 2.406, 19.547], [5.71, 9.835, 16.381], [10.237, 0.904, 16.379], [7.938, 6.714, 22.284], [2.482, 5.424, 20.454], [6.204, 4.91, 20.456], [1.853, 4.374, 16.718], [2.639, 8.054, 20.301], [1.501, 5.28, 14.592], [9.716, 6.647, 18.602], [6.188, 0.349, 22.575], [4.225, 8.886, 18.403], [0.807, 5.337, 18.344], [9.688, 9.478, 24.041], [0.94, 8.185, 23.672], [4.438, 9.436, 22.091], [0.94, 1.466, 22.285], [8.023, 4.177, 19.972], [1.0, 9.248, 19.938], [4.44, 4.187, 22.09], [6.19, 1.784, 24.101], [6.189, 9.476, 24.047], [4.439, 8.182, 23.674], [0.965, 7.884, 18.395], [7.938, 1.465, 22.284], [2.688, 0.349, 22.576], [5.389, 9.367, 14.332], [0.938, 6.714, 22.283], [4.788, 8.332, 20.228], [9.688, 5.6, 22.576], [4.44, 2.934, 23.674], [3.374, 8.88, 13.259], [-0.062, 4.184, 14.087], [6.555, 4.846, 13.219], [8.184, -0.023, 18.28], [6.113, -0.072, 20.243], [6.293, 1.308, 18.185], [3.672, 0.677, 17.32], [7.486, 3.522, 12.12], [2.464, 6.73, 11.255], [2.333, 7.312, 14.736], [1.276, 2.707, 18.1], [8.287, 2.434, 17.195], [1.633, 0.607, 15.903], [8.549, 3.316, 14.347], [3.286, 4.583, 18.1], [4.399, 2.981, 14.338], [2.628, 2.833, 15.62], [4.038, 0.654, 14.172], [4.258, 5.279, 14.273], [9.227, 8.988, 15.755], [4.642, 2.476, 19.023], [7.816, 3.874, 16.124], [3.014, 3.013, 12.661], [0.41, 7.673, 12.452]]}, "run_times": ["melt and quench of 2 cells with the learned potential PET-MAD, 64 runs (168 atoms): 3,313 to 7,117 s each on 4 vCPUs (AMD EPYC).", "r²SCAN relaxation, 127 runs (168 atoms): 425 to 18,325 s each on 16 vCPUs (AMD EPYC, Intel Xeon).", "HSE06 single point, 4 runs (168 atoms): 764 to 3,109 s each on 16 vCPUs (AMD EPYC, Intel Xeon)."]}